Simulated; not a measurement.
{"formula": "Sr3GaN3", "space_group": "P6_3/m", "property": "point defect", "of": {"defect": "Li on Sr's site"}, "method": {"name": "DD-RSH-CAM supercell at one k-point, with the atoms held where r²SCAN left them after a search in PBEsol, and corrected for its size", "program": "VASP 6.6.1, with our DFT code for the band gap and the permittivities, and pydefect 0.10.1 for the correction", "known_error": "Four deep acceptors' levels were 0.4 to 1.2 eV deeper than measured."}, "notes": ["Charges from +1 to −1 were calculated, in a supercell of 84 atoms whose images lie 10.8 Å apart. There, at one mean-value k-point, away from Γ, VASP relaxed nine defect structures with PBEsol, and then, with r²SCAN, the best at each charge that the defect held. A relaxation stops, often at its first step in the second functional, once it is predicted to gain under 4 meV more in the first or 8 meV in the second, and that gain is counted. One that runs out of steps may have up to 50 meV left. The size correction (after Kumagai and Oba) uses a static permittivity of 13.7 to 14.3 by axis.", "Only the nearest neighbours are listed, so longer bonds may be left out."], "caution": "Some of these results are doubtful; see the notes after them.", "values": {"host_band_gap_eV": 1.74, "stable_charges": [0, -1], "transition_levels": [{"charges": "0/-1", "above_valence_band_eV": 0.91, "below_conduction_band_eV": 0.83}]}, "structure": {"cell": {"a": 7.57, "c": 5.408}, "sites": [["Sr", "6h", 0.358, 0.0719, 0.25], ["Ga", "2c", "1/3", "2/3", 0.25], ["N", "6h", 0.0956, 0.693, 0.25]], "relaxed_in": "r²SCAN", "starting_structure": "a measured one from the Crystallography Open Database"}, "ground_state": {"method": "r²SCAN", "program": "our DFT code", "energy_above_hull_meV_per_atom": 0, "magnetic_order": "none"}, "notes_on_the_results": {"notes": ["VASP then ran DD-RSH-CAM on three of the defect's structures and on the perfect cell, with the atoms held. Those are the states that were stable in r²SCAN or might become so, and the hybrid hasn't tested any other charge. The valence-band top is the perfect cell's highest level, moved by r²SCAN's step from its k-point to the true top, and the gap of 1.7 eV is DD-RSH-CAM's by our DFT code. DD-RSH-CAM's share of exact exchange falls from 100% at short range to 16% at long range, which is the inverse of the crystal's electronic permittivity, and is half way between at 0.4 Å.", "As the Fermi level rises through the gap, the defect's charge goes from 0 to −1. (0/−1) lies 0.91 eV above the valence-band top and 0.83 eV below the conduction-band bottom. No positive state was found to be stable in the gap.", "Counting from the valence-band top, the study from r²SCAN's energies, in HSE06's gap of 1.4 eV, has (0/−1) at 0.60 eV. That puts (0/−1) 0.83 eV below HSE06's conduction-band bottom.", "At a charge of −1, it has 3 N at 2.25 to 2.31 Å and 1 Ga at 2.52 Å, where Sr had 5 N at 2.55 to 2.72 Å and 1 Ga at 2.98 Å (of which 2 N are now 3.39 Å away), and lies 0.7 Å off the site. At a charge of 0, with one unpaired electron and 60% of the atoms' spin on one N, it has 3 N at 2.17 to 2.27 Å and 1 Ga at 2.50 Å, where Sr had 5 N at 2.55 to 2.72 Å and 1 Ga at 2.98 Å (of which 2 N are now 3.43 to 3.49 Å away), and lies 0.8 Å off the site.", "At a charge of 0, DD-RSH-CAM leaves a force of 1.0 eV/Å, net of any in the perfect cell, on an atom, so that state might gain up to some tenths of an eV by relaxing.", "The remaining notes are on the crystal's structure and ground state.", "At its size, the gap in r²SCAN is typically 20 to 40% too narrow, by our tests, and can be under half the real one."]}, "run_times": {"this_property": ["Our DFT code, r²SCAN DFPT permittivity and Born charges with their ground state (14 atoms, 96 k-points, further k-points of its own for the field's response): 57 s on 4 vCPUs (AMD EPYC 9R45).", "Our DFT code, RPA@r²SCAN dielectric matrix at one q-point with its ground state (14 atoms, 2 k-points, 1,120 empty bands, 150 eV screening cutoff): 26 s on 16 vCPUs (AMD EPYC).", "Our DFT code, DD-RSH-CAM single point (14 atoms, 80 k-points): 35 s on 16 vCPUs (AMD EPYC).", "Our DFT code, DD-RSH-CAM's screened stand-in single point with band energies (14 atoms, 80 k-points, bands at 1 k-point): 42 s on 16 vCPUs (AMD EPYC).", "Our DFT code, r²SCAN single point (14 atoms, 45 k-points): 5 s on 4 vCPUs (Intel Xeon 6975P-C).", "Our DFT code, HSE06 single point with band energies (14 atoms, 80 k-points, bands at 1 k-point): 49 s on 16 vCPUs (AMD EPYC).", "Our DFT code, r²SCAN single point with band energies (14 atoms, 96 k-points, bands at 4 k-points): 10 s on 4 vCPUs (AMD EPYC).", "Our DFT code, r²SCAN DFPT Γ-point phonons, permittivity and Born charges with their ground state (14 atoms, 96 k-points, further k-points of its own for the field's response): 2.0 min on 4 vCPUs (AMD EPYC 9R45).", "pydefect, finite-size charge corrections, 21 runs: 2 to 7 s each on 4 vCPUs (AMD EPYC), summing to 79 s.", "Its runs, timed or not, include those on the perfect crystal, and the semilocal search for the defect's structures."]}}